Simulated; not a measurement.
{"material": "V₂B₃ on InGaAs₂(001)", "family": "metallic compounds on III–V and II–VI semiconductors", "design": {"semiconductor": "InGaAs2", "face": "(001)", "contact": "V2B3"}, "name": "V₂B₃ on InGaAs₂(001)", "semiconductor": "InGaAs2", "semiconductor_face": "(001)", "contact": "V2B3", "contact_structure": "relaxed from COD 1510956", "contact_space_group": "Cmcm", "spin": "none, so any magnetic order is left out", "terminating_element": null, "segregated_element": null, "method": "Periodic cells of alternating semiconductor and contact, each with two interfaces and its own orientation of the contact, which takes the strain. The learned potential PET-MAD chose each cell's endings and arrangement. Our DFT code then relaxed all but the semiconductor's middle in r²SCAN (PAW, 480 eV). A barrier joins r²SCAN's Fermi level to the bulk's HSE06 band edges through the electrostatic potential in that middle, with spin–orbit coupling in the valence edge. It and the interface energy are means of the cell's two interfaces. The interface energy is against the bulk semiconductor and the strained contact, whose strain energy is the learned potential's, at the chemical potentials given, which are in the middle of any range that is left free, and against the pure element for any added atoms. That with no reservoir has each cell at the potentials that favour it least, of those that the two crystals allow with the difference between the two mixed elements held as given. A relaxation has settled once its forces are under 0.12 eV/Å and the next step promises under 0.03 eV, or once they are under 0.35 eV/Å and two steps have gained under 0.03 eV.", "check_against_measurements": {"summary": "This method failed its comparison with measurements on such contacts. Against 47 published barriers of cleanly laid contacts on III–V crystals, nearly all pure metals and two on an antimony-covered face, it was 0.30 eV off (root mean square), and 0.19 eV too low on average. The difference between two contacts on one crystal was 0.22 eV off, which is worse than the 0.17 eV of predicting none, though the difference between two semiconductors under one metal did beat that. These compounds, the ordered alloys and interface energies are unchecked. So these values are this method's, and aren't known to be a real contact's.", "properties": {}}, "notes": ["arsenic's chemical potential is against its layers as r²SCAN relaxed them, which lie much further apart than in grey arsenic", "every interface is clean and at 0 K; the search lets the outer 3 to 4 Å of each crystal mix, which for a reactive metal can take up most or all of the contact, as that may be only 11 Å thick", "the search is short and can miss the lowest arrangement, and the barriers have no image lowering or band bending", "the k-mesh is shifted to leave out the zone's centre, so states at a band's very edge aren't sampled; a negative barrier means that the Fermi level lies in the band, and its size is rough", "VASP supplied the band edges' small steps from the k-mesh to the true extrema, and the spin–orbit shift", "the two mixed elements' chemical potentials differ as the energies of formation of InAs and GaAs do, or as nearly as the contact allows", "InGaAs₂ is an ordered crystal, which stands for the alloy with equal parts"], "caution": "Some of these results are doubtful; see the notes after them.", "electron_barrier_eV": -0.17, "hole_barrier_eV": 0.69, "hse06_band_gap_eV": 0.52, "interface_energy_J_per_m2": 1.85, "interface_energy_with_no_reservoir_J_per_m2": 3.04, "values_are": "means over the cells", "cells_without_a_result": 0, "barrier_standard_error_eV": 0.15, "barrier_standard_error_is": "from these cells' scatter", "chemical_potentials_against_the_elements_eV": {"In": -0.36, "Ga": -0.49, "As": -0.36, "V": -1.06, "B": -0.71}, "cells": [{"contact_face": "(010)", "contact_strains_percent": [-1.1, -2.8], "area_angstrom2": 69.0, "formula": "As36B96Ga16In16V72", "electron_barrier_eV": -0.32, "hole_barrier_eV": 0.84, "interface_energy_J_per_m2": 1.74, "k_mesh": [4, 4, 1], "largest_force_eV_per_angstrom": 0.084, "relaxation_settled": true, "thickest_mixed_layer_angstrom": 0.0, "contact_atoms": 168, "contact_atoms_over_3.6_angstrom_from_the_semiconductors": 136, "structure_from_the_learned_potential": {"lattice_angstrom": [[8.308, 0.0, 0.0], [0.0, 8.308, 0.0], [0.016, -4.166, 45.349]], "species": ["V", "V", "V", "V", "V", "V", "V", "V", "B", "B", "B", "B", "B", "B", "B", "B", "B", "B", "B", "B", "B", "B", "B", "B", "V", "V", "V", "V", "V", "V", "V", "V", "As", "As", "As", "As", "In", "In", "In", "In", "As", "As", "As", "As", "Ga", "Ga", "Ga", "Ga", "As", "As", "As", "As", "In", "In", "In", "In", "As", "As", "As", "As", "Ga", "Ga", "Ga", "Ga", "As", "As", "As", "As", "In", "In", "In", "In", "As", "As", "As", "As", "Ga", "Ga", "Ga", "Ga", "As", "As", "As", "As", "In", "In", "In", "In", "As", "As", "As", "As", "Ga", "Ga", "Ga", "Ga", "As", "As", "As", "As", "V", "V", "V", "V", "V", "V", "V", "V", "B", "B", "B", "B", "B", "B", "B", "B", "B", "B", "B", "B", "B", "B", "B", "B", "V", "V", "V", "V", "V", "V", "V", "V", "B", "B", "B", "B", "B", "B", "B", "B", "B", "B", "B", "B", "B", "B", "B", "B", "V", "V", "V", "V", "V", "V", "V", "V", "V", "V", "V", "V", "V", "V", "V", "V", "B", "B", "B", "B", "B", "B", "B", "B", "B", "B", "B", "B", "B", "B", "B", "B", "V", "V", "V", "V", "V", "V", "V", "V", "B", "B", "B", "B", "B", "B", "B", "B", "B", "B", "B", "B", "B", "B", "B", "B", "V", "V", "V", "V", "V", "V", "V", "V", "B", "B", "B", "B", "B", "B", "B", "B", "B", "B", "B", "B", "B", "B", "B", "B", "V", "V", "V", "V", "V", "V", "V", "V"], "cartesian_positions_angstrom": [[3.106, 1.04, -15.994], [7.261, 5.194, -15.994], [1.026, 7.268, -15.994], [5.18, 3.114, -15.994], [5.18, 7.268, -15.994], [7.261, 1.04, -15.994], [1.026, 3.114, -15.994], [3.106, 5.194, -15.994], [5.176, 5.199, -15.279], [1.022, 1.045, -15.279], [5.176, 1.045, -15.279], [3.111, 7.263, -15.279], [7.265, 3.109, -15.279], [1.022, 5.199, -15.279], [7.265, 7.263, -15.279], [3.111, 3.109, -15.279], [6.221, 4.154, -14.388], [2.067, 8.308, -14.388], [6.221, 8.308, -14.388], [2.067, 4.154, -14.388], [4.144, 6.232, -14.282], [4.144, 2.078, -14.282], [8.299, 2.078, -14.282], [8.299, 6.232, -14.282], [4.145, 4.153, -13.599], [8.3, 8.307, -13.599], [4.145, 8.307, -13.599], [8.299, 4.153, -13.599], [6.223, 2.074, -13.585], [2.068, 6.228, -13.585], [2.068, 2.074, -13.585], [6.223, 6.228, -13.585], [2.064, 4.152, -12.007], [6.218, 8.307, -12.007], [2.064, 8.306, -12.006], [6.218, 4.152, -12.006], [2.088, 2.074, -10.241], [6.242, 6.228, -10.241], [6.242, 2.074, -10.241], [2.088, 6.228, -10.241], [8.317, 2.084, -8.679], [4.163, 6.238, -8.679], [4.163, 2.084, -8.679], [8.317, 6.238, -8.679], [0.004, 0.008, -7.288], [8.312, 4.162, -7.288], [4.158, 0.008, -7.288], [4.158, 4.162, -7.288], [6.236, 8.309, -5.94], [6.236, 4.154, -5.94], [2.082, 0.0, -5.94], [2.082, 4.154, -5.94], [6.231, 6.231, -4.323], [6.231, 2.077, -4.323], [2.077, 6.231, -4.323], [2.077, 2.077, -4.323], [0.0, 6.231, -2.726], [8.308, 2.077, -2.726], [4.154, 6.231, -2.726], [4.154, 2.077, -2.726], [0.0, 0.0, -1.363], [8.308, 4.154, -1.363], [4.154, 0.0, -1.363], [4.154, 4.154, -1.363], [6.231, 8.308, 0.0], [6.231, 4.154, 0.0], [2.077, 0.0, 0.0], [2.077, 4.154, 0.0], [6.231, 6.231, 1.597], [6.231, 2.077, 1.597], [2.077, 6.231, 1.597], [2.077, 2.077, 1.597], [0.0, 6.231, 3.195], [8.308, 2.077, 3.195], [4.154, 6.231, 3.195], [4.154, 2.077, 3.195], [0.0, 0.0, 4.557], [8.308, 4.154, 4.557], [4.154, 0.0, 4.557], [4.154, 4.154, 4.557], [6.232, 8.304, 5.942], [6.231, 4.15, 5.942], [2.077, -0.005, 5.942], [2.077, 4.15, 5.942], [2.073, 6.227, 7.519], [6.228, 6.227, 7.519], [2.073, 2.073, 7.519], [6.228, 2.073, 7.519], [4.151, 6.22, 9.138], [4.151, 2.066, 9.138], [8.305, 2.066, 9.138], [8.305, 6.22, 9.138], [4.153, 4.143, 10.455], [-0.001, 8.297, 10.455], [4.153, 8.297, 10.455], [-0.001, 4.143, 10.455], [2.076, 8.293, 11.946], [6.23, 4.139, 11.946], [2.076, 4.139, 11.946], [6.23, 8.294, 11.946], [0.004, 4.141, 13.503], [4.158, 8.295, 13.504], [0.004, 8.295, 13.504], [4.158, 4.141, 13.504], [6.234, 6.219, 13.526], [2.08, 2.065, 13.526], [2.08, 6.219, 13.526], [6.234, 2.065, 13.526], [0.003, 2.065, 14.171], [0.003, 6.219, 14.171], [4.157, 2.065, 14.171], [4.157, 6.219, 14.171], [2.08, 4.142, 14.288], [6.234, 8.296, 14.288], [6.234, 4.142, 14.288], [2.08, 8.296, 14.288], [7.283, 7.248, 15.124], [1.031, 5.19, 15.124], [5.185, 1.036, 15.124], [7.283, 3.093, 15.124], [3.129, 3.093, 15.124], [1.031, 1.036, 15.124], [3.129, 7.248, 15.124], [5.185, 5.19, 15.124], [7.274, 1.027, 16.005], [1.042, 3.104, 16.005], [5.196, 7.258, 16.005], [3.119, 5.181, 16.005], [5.196, 3.104, 16.005], [7.274, 5.181, 16.005], [1.042, 7.258, 16.005], [3.119, 1.027, 16.005], [1.039, 5.183, 16.872], [7.276, 3.101, 16.872], [1.039, 1.029, 16.872], [7.276, 7.255, 16.872], [5.193, 5.183, 16.872], [3.122, 3.101, 16.872], [5.193, 1.029, 16.872], [3.122, 7.255, 16.872], [0.004, 6.219, 17.813], [6.235, 4.142, 17.803], [0.004, 2.065, 17.813], [6.235, 8.296, 17.803], [4.158, 6.219, 17.813], [2.081, 4.142, 17.803], [4.158, 2.065, 17.813], [2.081, 8.296, 17.803], [0.004, 4.142, 18.501], [6.235, 2.065, 18.502], [0.004, 8.296, 18.501], [6.235, 6.219, 18.502], [4.158, 4.142, 18.501], [2.081, 2.065, 18.502], [4.158, 8.296, 18.501], [2.081, 6.219, 18.502], [0.004, 6.22, 20.14], [6.235, 4.143, 20.138], [0.004, 2.066, 20.14], [6.235, 8.297, 20.138], [4.158, 6.22, 20.14], [2.081, 4.143, 20.138], [4.158, 2.066, 20.14], [2.081, 8.297, 20.138], [0.004, 4.142, 20.823], [6.235, 2.066, 20.824], [0.004, 8.297, 20.823], [6.235, 6.22, 20.824], [4.158, 4.142, 20.823], [2.081, 2.066, 20.824], [4.158, 8.297, 20.823], [2.081, 6.22, 20.824], [7.274, 5.181, 21.761], [5.197, 3.104, 21.761], [7.274, 1.026, 21.761], [5.197, 7.258, 21.761], [3.119, 5.181, 21.761], [1.042, 3.104, 21.761], [3.119, 1.026, 21.761], [1.042, 7.258, 21.761], [1.043, 5.181, 22.631], [7.274, 3.104, 22.631], [1.043, 1.027, 22.631], [7.274, 7.258, 22.631], [5.197, 5.181, 22.631], [3.12, 3.104, 22.631], [5.197, 1.027, 22.631], [3.12, 7.258, 22.631], [7.274, 5.181, 23.491], [5.197, 3.104, 23.491], [7.274, 1.027, 23.491], [5.197, 7.258, 23.491], [3.12, 5.181, 23.491], [1.043, 3.104, 23.491], [3.12, 1.027, 23.491], [1.043, 7.258, 23.491], [0.005, 4.142, 24.359], [6.236, 2.065, 24.359], [0.005, 8.296, 24.359], [6.236, 6.219, 24.359], [4.159, 4.142, 24.359], [2.082, 2.065, 24.359], [4.159, 8.296, 24.359], [2.082, 6.219, 24.359], [6.236, 4.143, 25.219], [4.159, 2.066, 25.219], [6.236, 8.297, 25.219], [4.159, 6.22, 25.219], [2.082, 4.143, 25.219], [0.005, 2.066, 25.219], [2.082, 8.297, 25.219], [0.005, 6.22, 25.219], [0.005, 4.142, 26.09], [6.236, 2.065, 26.09], [0.005, 8.296, 26.09], [6.236, 6.219, 26.09], [4.159, 4.142, 26.09], [2.082, 2.065, 26.09], [4.159, 8.296, 26.09], [2.082, 6.219, 26.09], [7.274, 5.18, 27.025], [5.198, 3.104, 27.025], [7.274, 1.026, 27.025], [5.198, 7.258, 27.025], [3.12, 5.18, 27.025], [1.044, 3.104, 27.025], [3.12, 1.026, 27.025], [1.044, 7.258, 27.025], [7.274, 3.104, 27.71], [5.198, 1.026, 27.71], [7.275, 7.258, 27.71], [5.198, 5.18, 27.71], [3.12, 3.104, 27.71], [1.043, 1.026, 27.71], [3.12, 7.258, 27.71], [1.043, 5.18, 27.71]]}, "structure_relaxed_in_r2scan": {"lattice_angstrom": [[8.308, 0.0, 0.0], [0.0, 8.308, 0.0], [0.014, -4.166, 45.408]], "species": ["V", "V", "V", "V", "V", "V", "V", "V", "B", "B", "B", "B", "B", "B", "B", "B", "B", "B", "B", "B", "B", "B", "B", "B", "V", "V", "V", "V", "V", "V", "V", "V", "As", "As", "As", "As", "In", "In", "In", "In", "As", "As", "As", "As", "Ga", "Ga", "Ga", "Ga", "As", "As", "As", "As", "In", "In", "In", "In", "As", "As", "As", "As", "Ga", "Ga", "Ga", "Ga", "As", "As", "As", "As", "In", "In", "In", "In", "As", "As", "As", "As", "Ga", "Ga", "Ga", "Ga", "As", "As", "As", "As", "In", "In", "In", "In", "As", "As", "As", "As", "Ga", "Ga", "Ga", "Ga", "As", "As", "As", "As", "V", "V", "V", "V", "V", "V", "V", "V", "B", "B", "B", "B", "B", "B", "B", "B", "B", "B", "B", "B", "B", "B", "B", "B", "V", "V", "V", "V", "V", "V", "V", "V", "B", "B", "B", "B", "B", "B", "B", "B", "B", "B", "B", "B", "B", "B", "B", "B", "V", "V", "V", "V", "V", "V", "V", "V", "V", "V", "V", "V", "V", "V", "V", "V", "B", "B", "B", "B", "B", "B", "B", "B", "B", "B", "B", "B", "B", "B", "B", "B", "V", "V", "V", "V", "V", "V", "V", "V", "B", "B", "B", "B", "B", "B", "B", "B", "B", "B", "B", "B", "B", "B", "B", "B", "V", "V", "V", "V", "V", "V", "V", "V", "B", "B", "B", "B", "B", "B", "B", "B", "B", "B", "B", "B", "B", "B", "B", "B", "V", "V", "V", "V", "V", "V", "V", "V"], "cartesian_positions_angstrom": [[3.107, 1.04, -16.025], [7.261, 5.194, -16.025], [1.028, 7.269, -16.025], [5.182, 3.115, -16.025], [5.182, 7.269, -16.025], [7.261, 1.04, -16.025], [1.028, 3.115, -16.025], [3.107, 5.194, -16.025], [5.174, 5.202, -15.312], [1.019, 1.047, -15.312], [5.174, 1.047, -15.312], [3.116, 7.261, -15.312], [7.27, 3.107, -15.312], [1.02, 5.202, -15.312], [7.27, 7.261, -15.312], [3.116, 3.107, -15.312], [6.222, 4.154, -14.426], [2.068, 8.308, -14.426], [6.222, 8.308, -14.426], [2.068, 4.154, -14.426], [4.145, 6.231, -14.307], [4.145, 2.077, -14.307], [8.299, 2.077, -14.307], [8.299, 6.231, -14.307], [4.146, 4.154, -13.62], [8.3, 8.308, -13.62], [4.146, 8.308, -13.62], [8.3, 4.154, -13.62], [6.222, 2.077, -13.624], [2.067, 6.231, -13.624], [2.067, 2.077, -13.624], [6.222, 6.231, -13.624], [2.068, 4.155, -12.012], [6.223, 8.309, -12.012], [2.068, 8.309, -12.012], [6.223, 4.155, -12.012], [2.081, 2.077, -10.239], [6.236, 6.231, -10.239], [6.236, 2.077, -10.239], [2.081, 6.231, -10.239], [8.312, 2.081, -8.638], [4.158, 6.235, -8.638], [4.158, 2.081, -8.638], [8.312, 6.235, -8.638], [0.002, 0.004, -7.28], [8.31, 4.158, -7.28], [4.156, 0.004, -7.28], [4.156, 4.158, -7.28], [6.233, 8.309, -5.914], [6.233, 4.154, -5.914], [2.079, 0.0, -5.914], [2.079, 4.154, -5.914], [6.231, 6.231, -4.323], [6.231, 2.077, -4.323], [2.077, 6.231, -4.323], [2.077, 2.077, -4.323], [0.0, 6.231, -2.726], [8.308, 2.077, -2.726], [4.154, 6.231, -2.726], [4.154, 2.077, -2.726], [0.0, 0.0, -1.363], [8.308, 4.154, -1.363], [4.154, 0.0, -1.363], [4.154, 4.154, -1.363], [6.231, 8.308, 0.0], [6.231, 4.154, 0.0], [2.077, 0.0, 0.0], [2.077, 4.154, 0.0], [6.231, 6.231, 1.597], [6.231, 2.077, 1.597], [2.077, 6.231, 1.597], [2.077, 2.077, 1.597], [0.0, 6.231, 3.195], [8.308, 2.077, 3.195], [4.154, 6.231, 3.195], [4.154, 2.077, 3.195], [0.0, 0.0, 4.557], [8.308, 4.154, 4.557], [4.154, 0.0, 4.557], [4.154, 4.154, 4.557], [6.231, 8.306, 5.916], [6.231, 4.151, 5.916], [2.077, -0.003, 5.916], [2.077, 4.151, 5.916], [2.076, 6.228, 7.518], [6.23, 6.228, 7.518], [2.076, 2.074, 7.518], [6.23, 2.074, 7.518], [4.153, 6.224, 9.103], [4.153, 2.07, 9.103], [8.307, 2.07, 9.103], [8.307, 6.224, 9.103], [4.156, 4.147, 10.431], [0.002, 8.301, 10.431], [4.156, 8.301, 10.432], [0.001, 4.146, 10.432], [2.078, 8.296, 11.877], [6.232, 4.142, 11.877], [2.078, 4.142, 11.877], [6.232, 8.296, 11.877], [0.003, 4.142, 13.515], [4.157, 8.296, 13.515], [0.003, 8.296, 13.515], [4.157, 4.142, 13.515], [6.235, 6.22, 13.512], [2.081, 2.066, 13.512], [2.081, 6.22, 13.512], [6.235, 2.066, 13.512], [0.004, 2.065, 14.177], [0.004, 6.22, 14.178], [4.158, 2.065, 14.178], [4.158, 6.22, 14.178], [2.081, 4.142, 14.29], [6.235, 8.296, 14.29], [6.235, 4.142, 14.29], [2.081, 8.296, 14.29], [7.281, 7.248, 15.126], [1.034, 5.191, 15.126], [5.188, 1.037, 15.126], [7.281, 3.094, 15.126], [3.127, 3.094, 15.126], [1.034, 1.037, 15.126], [3.127, 7.248, 15.126], [5.188, 5.191, 15.126], [7.275, 1.029, 16.014], [1.041, 3.102, 16.014], [5.195, 7.256, 16.014], [3.121, 5.183, 16.014], [5.195, 3.102, 16.014], [7.275, 5.183, 16.014], [1.041, 7.256, 16.014], [3.121, 1.029, 16.014], [1.042, 5.183, 16.872], [7.273, 3.102, 16.873], [1.042, 1.029, 16.872], [7.273, 7.256, 16.873], [5.197, 5.183, 16.872], [3.119, 3.102, 16.873], [5.197, 1.029, 16.872], [3.119, 7.256, 16.873], [0.004, 6.219, 17.818], [6.235, 4.142, 17.813], [0.004, 2.065, 17.818], [6.235, 8.296, 17.813], [4.158, 6.219, 17.818], [2.081, 4.142, 17.813], [4.158, 2.065, 17.818], [2.081, 8.296, 17.813], [0.004, 4.142, 18.497], [6.235, 2.065, 18.5], [0.004, 8.296, 18.497], [6.235, 6.219, 18.5], [4.158, 4.142, 18.497], [2.081, 2.065, 18.5], [4.158, 8.296, 18.497], [2.081, 6.219, 18.5], [0.004, 6.219, 20.144], [6.235, 4.142, 20.148], [0.004, 2.065, 20.144], [6.235, 8.296, 20.148], [4.158, 6.219, 20.144], [2.081, 4.142, 20.148], [4.158, 2.065, 20.144], [2.081, 8.296, 20.148], [0.004, 4.142, 20.827], [6.235, 2.065, 20.827], [0.004, 8.296, 20.827], [6.235, 6.219, 20.827], [4.158, 4.142, 20.827], [2.081, 2.065, 20.827], [4.158, 8.296, 20.827], [2.081, 6.219, 20.827], [7.274, 5.181, 21.767], [5.197, 3.103, 21.767], [7.274, 1.027, 21.767], [5.197, 7.258, 21.767], [3.12, 5.181, 21.767], [1.042, 3.103, 21.767], [3.12, 1.027, 21.767], [1.042, 7.258, 21.767], [1.042, 5.18, 22.632], [7.275, 3.104, 22.632], [1.042, 1.026, 22.632], [7.275, 7.258, 22.632], [5.196, 5.18, 22.632], [3.121, 3.104, 22.632], [5.196, 1.026, 22.632], [3.121, 7.258, 22.632], [7.275, 5.181, 23.502], [5.197, 3.103, 23.502], [7.275, 1.027, 23.502], [5.197, 7.257, 23.502], [3.12, 5.181, 23.502], [1.042, 3.103, 23.502], [3.12, 1.027, 23.502], [1.042, 7.257, 23.502], [0.004, 4.142, 24.376], [6.236, 2.065, 24.376], [0.004, 8.296, 24.376], [6.236, 6.219, 24.376], [4.158, 4.142, 24.376], [2.082, 2.065, 24.376], [4.158, 8.296, 24.376], [2.082, 6.219, 24.376], [6.236, 4.142, 25.245], [4.159, 2.065, 25.253], [6.236, 8.296, 25.245], [4.159, 6.219, 25.253], [2.082, 4.142, 25.245], [0.004, 2.065, 25.253], [2.082, 8.296, 25.245], [0.004, 6.219, 25.253], [0.004, 4.142, 26.108], [6.236, 2.065, 26.109], [0.004, 8.296, 26.108], [6.236, 6.219, 26.109], [4.159, 4.142, 26.108], [2.082, 2.065, 26.109], [4.159, 8.296, 26.108], [2.082, 6.219, 26.109], [7.274, 5.18, 27.049], [5.198, 3.105, 27.049], [7.273, 1.026, 27.049], [5.198, 7.259, 27.049], [3.119, 5.18, 27.049], [1.044, 3.105, 27.049], [3.119, 1.026, 27.049], [1.044, 7.259, 27.049], [7.274, 3.104, 27.727], [5.197, 1.026, 27.727], [7.274, 7.259, 27.727], [5.197, 5.18, 27.727], [3.12, 3.104, 27.727], [1.043, 1.026, 27.727], [3.12, 7.259, 27.727], [1.043, 5.18, 27.727]]}}, {"contact_face": "(010)", "contact_strains_percent": [-1.1, -2.8], "area_angstrom2": 86.3, "formula": "As47B120Ga20In20V90", "electron_barrier_eV": -0.03, "hole_barrier_eV": 0.54, "interface_energy_J_per_m2": 1.97, "rough_electron_barriers_at_the_semiconductors_upper_and_lower_faces_from_the_field_in_its_middle_eV": [0.07, -0.12], "k_mesh": [4, 4, 1], "largest_force_eV_per_angstrom": 0.053, "relaxation_settled": true, "thickest_mixed_layer_angstrom": 0.0, "contact_atoms": 210, "contact_atoms_over_3.6_angstrom_from_the_semiconductors": 157, "structure_from_the_learned_potential": {"lattice_angstrom": [[4.154, 8.308, 0.0], [-8.308, 4.154, 0.0], [2.034, 2.78, 45.557]], "species": ["V", "V", "V", "V", "V", "V", "V", "V", "V", "V", "B", "B", "B", "B", "B", "B", "B", "B", "B", "B", "B", "B", "B", "B", "B", "B", "B", "B", "B", "B", "V", "V", "V", "V", "V", "V", "V", "V", "V", "V", "As", "As", "As", "As", "As", "As", "In", "In", "In", "In", "In", "As", "As", "As", "As", "As", "Ga", "Ga", "Ga", "Ga", "Ga", "As", "As", "As", "As", "As", "In", "In", "In", "In", "In", "As", "As", "As", "As", "As", "Ga", "Ga", "Ga", "Ga", "Ga", "As", "As", "As", "As", "As", "In", "In", "In", "In", "In", "As", "As", "As", "As", "As", "Ga", "Ga", "Ga", "Ga", "Ga", "As", "As", "As", "As", "As", "In", "In", "In", "In", "In", "As", "As", "As", "As", "As", "Ga", "Ga", "Ga", "Ga", "As", "As", "Ga", "As", "As", "As", "As", "V", "V", "V", "V", "V", "V", "V", "V", "V", "V", "B", "B", "B", "B", "B", "B", "B", "B", "B", "B", "B", "B", "B", "B", "B", "B", "B", "B", "B", "B", "V", "V", "V", "V", "V", "V", "V", "V", "V", "V", "B", "B", "B", "B", "B", "B", "B", "B", "B", "B", "B", "B", "B", "B", "B", "B", "B", "B", "B", "B", "V", "V", "V", "V", "V", "V", "V", "V", "V", "V", "V", "V", "V", "V", "V", "V", "V", "V", "V", "V", "B", "B", "B", "B", "B", "B", "B", "B", "B", "B", "B", "B", "B", "B", "B", "B", "B", "B", "B", "B", "V", "V", "V", "V", "V", "V", "V", "V", "V", "V", "B", "B", "B", "B", "B", "B", "B", "B", "B", "B", "B", "B", "B", "B", "B", "B", "B", "B", "B", "B", "V", "V", "V", "V", "V", "V", "V", "V", "V", "V", "B", "B", "B", "B", "B", "B", "B", "B", "B", "B", "B", "B", "B", "B", "B", "B", "B", "B", "B", "B", "V", "V", "V", "V", "V", "V", "V", "V", "V", "V"], "cartesian_positions_angstrom": [[-4.318, 2.628, -15.943], [-3.892, 5.541, -15.937], [-6.807, 5.961, -15.93], [-1.406, 2.213, -15.928], [-3.081, 11.36, -15.929], [-3.484, 8.45, -15.928], [-0.57, 8.026, -15.925], [-0.979, 5.121, -15.918], [1.918, 4.713, -15.906], [2.332, 7.618, -15.904], [-5.567, 4.301, -15.247], [-2.651, 3.868, -15.236], [-1.823, 9.694, -15.229], [-0.158, 0.559, -15.212], [-5.136, 7.199, -15.214], [1.076, 9.28, -15.209], [-2.222, 6.778, -15.211], [0.255, 3.458, -15.196], [-4.726, 10.12, -15.183], [0.667, 6.367, -15.168], [-1.623, 11.153, -14.332], [-2.437, 5.319, -14.312], [-2.025, 8.241, -14.321], [-4.925, 8.652, -14.279], [0.872, 7.835, -14.275], [-5.33, 5.741, -14.269], [-2.888, 2.421, -14.262], [0.463, 4.9, -14.252], [0.051, 2.012, -14.242], [-4.512, 11.584, -14.201], [-4.121, 4.072, -13.595], [-1.619, 0.812, -13.545], [-6.985, 4.547, -13.542], [-3.654, 6.991, -13.528], [-6.575, 7.367, -13.516], [-1.241, 3.62, -13.512], [-3.239, 9.904, -13.512], [-0.407, 9.49, -13.504], [2.12, 6.169, -13.484], [-0.79, 6.57, -13.439], [-5.763, 3.094, -11.997], [-2.634, 5.133, -11.998], [-4.933, 8.626, -12.012], [0.42, 4.71, -11.994], [1.09, 7.974, -11.943], [-2.019, 8.259, -11.964], [-6.427, 6.029, -10.892], [-1.781, 2.122, -10.883], [2.032, 6.138, -10.155], [-2.13, 6.467, -9.753], [-1.986, 10.069, -9.744], [0.036, 2.087, -8.845], [-4.496, 6.25, -8.782], [-3.786, 2.066, -8.776], [-4.224, 10.409, -8.535], [0.059, 6.245, -8.453], [-4.156, 4.158, -7.393], [-4.261, 8.249, -7.258], [0.038, 0.122, -7.306], [-0.042, 4.047, -7.286], [0.104, 8.412, -7.226], [-6.198, 4.151, -5.957], [2.012, 4.139, -5.896], [2.155, 8.323, -5.892], [-2.117, 4.151, -5.95], [-2.084, 8.314, -5.97], [-2.077, 10.385, -4.323], [-6.231, 6.231, -4.323], [2.077, 6.231, -4.323], [-2.077, 2.077, -4.323], [-2.077, 6.231, -4.323], [-4.154, 2.077, -2.726], [-4.154, 6.231, -2.726], [-4.154, 10.385, -2.726], [0.0, 2.077, -2.726], [0.0, 6.231, -2.726], [-4.154, 4.154, -1.363], [-4.154, 8.308, -1.363], [0.0, 0.0, -1.363], [0.0, 4.154, -1.363], [0.0, 8.308, -1.363], [-6.231, 4.154, 0.0], [2.077, 4.154, 0.0], [2.077, 8.308, 0.0], [-2.077, 4.154, 0.0], [-2.077, 8.308, 0.0], [-2.077, 10.385, 1.597], [-6.231, 6.231, 1.597], [2.077, 6.231, 1.597], [-2.077, 2.077, 1.597], [-2.077, 6.231, 1.597], [-4.154, 2.077, 3.195], [-4.154, 6.231, 3.195], [-4.154, 10.385, 3.195], [0.0, 2.077, 3.195], [0.0, 6.231, 3.195], [-4.154, 4.154, 4.557], [-4.154, 8.308, 4.557], [0.0, 0.0, 4.557], [0.0, 4.154, 4.557], [0.0, 8.308, 4.557], [-6.222, 4.165, 5.94], [2.089, 4.036, 5.936], [2.087, 8.385, 5.9], [-2.093, 4.132, 5.934], [-2.092, 8.293, 5.948], [2.103, 6.222, 7.303], [-1.958, 10.395, 7.517], [-2.181, 6.193, 7.541], [-2.153, 2.102, 7.599], [-6.208, 6.153, 7.67], [0.053, 6.212, 8.892], [-4.189, 10.496, 8.959], [-0.026, 2.08, 9.266], [-4.166, 2.236, 9.243], [-4.141, 6.238, 9.357], [-0.08, 8.295, 10.139], [-4.046, 8.501, 10.299], [0.333, 4.279, 10.333], [3.826, 8.234, 10.471], [-2.022, 8.305, 11.658], [1.726, 8.078, 11.814], [-3.999, 5.768, 11.93], [2.232, 4.551, 12.052], [-0.995, 5.109, 12.25], [-4.003, 2.74, 12.291], [-2.974, 11.564, 12.29], [0.911, 6.398, 13.683], [-1.668, 9.786, 13.685], [-2.078, 6.877, 13.722], [-5.403, 4.373, 13.788], [-4.591, 10.182, 13.794], [0.442, 3.578, 13.803], [-0.027, 0.623, 13.82], [1.275, 9.367, 13.819], [-5.006, 7.253, 13.824], [-2.479, 3.961, 13.837], [-0.393, 8.109, 14.454], [-6.667, 6.029, 14.468], [-1.229, 2.306, 14.477], [-3.345, 8.524, 14.472], [-3.717, 5.616, 14.509], [-4.16, 2.714, 14.531], [2.519, 7.689, 14.548], [-0.803, 5.212, 14.547], [-2.918, 11.434, 14.552], [2.084, 4.777, 14.581], [-0.599, 6.67, 15.367], [-3.113, 9.969, 15.384], [-0.22, 9.557, 15.385], [-3.516, 7.074, 15.396], [-6.855, 4.587, 15.409], [2.292, 6.24, 15.415], [-3.948, 4.17, 15.415], [-6.443, 7.469, 15.421], [-1.022, 3.751, 15.418], [-1.446, 0.85, 15.423], [-1.863, 8.318, 16.258], [1.046, 7.904, 16.272], [-5.186, 5.826, 16.289], [-2.271, 5.412, 16.288], [-2.7, 2.506, 16.29], [-4.773, 8.728, 16.292], [0.21, 2.088, 16.294], [-5.608, 2.918, 16.288], [-4.356, 11.64, 16.296], [0.632, 4.996, 16.297], [2.288, 6.243, 17.16], [-1.45, 0.845, 17.159], [-0.208, 9.564, 17.139], [-3.108, 9.975, 17.143], [-1.033, 3.748, 17.157], [-3.944, 4.165, 17.154], [-6.849, 4.582, 17.154], [-0.616, 6.662, 17.135], [-3.521, 7.072, 17.146], [-6.434, 7.481, 17.162], [2.496, 7.697, 18.092], [-1.241, 2.296, 18.094], [-4.152, 2.708, 18.084], [-2.902, 11.432, 18.086], [-0.825, 5.207, 18.084], [-3.733, 5.62, 18.084], [-6.642, 6.032, 18.094], [-0.412, 8.111, 18.077], [-3.315, 8.525, 18.084], [2.083, 4.786, 18.092], [0.834, 6.452, 18.78], [1.248, 9.357, 18.779], [-1.657, 9.771, 18.776], [-4.562, 10.187, 18.781], [-2.488, 3.958, 18.778], [-5.396, 4.37, 18.78], [0.005, 0.632, 18.785], [-2.069, 6.866, 18.776], [-4.977, 7.279, 18.782], [0.421, 3.543, 18.784], [2.498, 7.696, 20.418], [-1.241, 2.296, 20.419], [-4.149, 2.711, 20.416], [-2.902, 11.434, 20.418], [-0.826, 5.204, 20.417], [-3.732, 5.619, 20.417], [-6.641, 6.034, 20.42], [-0.41, 8.112, 20.415], [-3.317, 8.526, 20.416], [2.083, 4.789, 20.419], [0.835, 6.45, 21.102], [1.25, 9.357, 21.102], [-1.657, 9.772, 21.101], [-4.564, 10.188, 21.102], [-2.488, 3.957, 21.102], [-5.395, 4.372, 21.103], [0.005, 0.633, 21.104], [-2.072, 6.865, 21.101], [-4.98, 7.28, 21.102], [0.42, 3.542, 21.103], [1.043, 7.904, 22.04], [-2.695, 2.503, 22.04], [-5.602, 2.918, 22.04], [-4.356, 11.642, 22.04], [-2.279, 5.411, 22.039], [-5.187, 5.826, 22.04], [0.213, 2.088, 22.041], [-1.864, 8.319, 22.039], [-4.771, 8.734, 22.04], [0.628, 4.996, 22.04], [2.291, 6.242, 22.91], [-1.448, 0.842, 22.91], [-0.202, 9.566, 22.909], [-3.109, 9.981, 22.91], [-1.032, 3.75, 22.91], [-3.94, 4.165, 22.909], [-6.848, 4.581, 22.91], [-0.617, 6.658, 22.909], [-3.525, 7.073, 22.909], [-6.433, 7.489, 22.91], [1.045, 7.904, 23.77], [-2.694, 2.503, 23.77], [-5.602, 2.919, 23.77], [-4.356, 11.643, 23.77], [-2.279, 5.412, 23.769], [-5.187, 5.827, 23.77], [0.214, 2.088, 23.77], [-1.863, 8.32, 23.769], [-4.771, 8.735, 23.77], [0.629, 4.996, 23.77], [0.838, 6.45, 24.638], [1.253, 9.358, 24.639], [-1.656, 9.774, 24.638], [-4.564, 10.189, 24.639], [-2.486, 3.957, 24.638], [-5.395, 4.373, 24.638], [0.006, 0.634, 24.64], [-2.071, 6.866, 24.637], [-4.979, 7.281, 24.638], [0.422, 3.542, 24.639], [-0.408, 8.112, 25.497], [-4.148, 2.711, 25.497], [-2.903, 11.436, 25.499], [2.499, 7.697, 25.499], [-3.734, 5.619, 25.496], [-6.642, 6.034, 25.499], [-1.24, 2.295, 25.499], [-3.318, 8.528, 25.497], [2.083, 4.789, 25.499], [-0.824, 5.203, 25.497], [0.839, 6.45, 26.369], [1.254, 9.357, 26.371], [-1.656, 9.774, 26.368], [-4.565, 10.19, 26.371], [-2.487, 3.956, 26.367], [-5.398, 4.373, 26.369], [0.005, 0.634, 26.373], [-2.071, 6.865, 26.365], [-4.982, 7.281, 26.368], [0.42, 3.541, 26.37], [1.046, 7.904, 27.306], [-2.693, 2.503, 27.304], [-5.605, 2.919, 27.304], [-4.356, 11.644, 27.31], [-2.28, 5.411, 27.298], [-5.191, 5.827, 27.302], [0.212, 2.088, 27.309], [-1.864, 8.32, 27.3], [-4.774, 8.736, 27.303], [0.629, 4.996, 27.304], [-0.616, 6.657, 27.984], [-0.2, 9.565, 27.986], [-3.111, 9.982, 27.989], [2.291, 6.243, 27.994], [-3.943, 4.164, 27.982], [-6.851, 4.582, 27.998], [-1.447, 0.841, 27.999], [-3.527, 7.074, 27.98], [-6.435, 7.489, 27.992], [-1.032, 3.747, 27.989]]}, "structure_relaxed_in_r2scan": {"lattice_angstrom": [[4.154, 8.308, 0.0], [-8.308, 4.154, 0.0], [2.048, 2.794, 45.616]], "species": ["V", "V", "V", "V", "V", "V", "V", "V", "V", "V", "B", "B", "B", "B", "B", "B", "B", "B", "B", "B", "B", "B", "B", "B", "B", "B", "B", "B", "B", "B", "V", "V", "V", "V", "V", "V", "V", "V", "V", "V", "As", "As", "As", "As", "As", "As", "In", "In", "In", "In", "In", "As", "As", "As", "As", "As", "Ga", "Ga", "Ga", "Ga", "Ga", "As", "As", "As", "As", "As", "In", "In", "In", "In", "In", "As", "As", "As", "As", "As", "Ga", "Ga", "Ga", "Ga", "Ga", "As", "As", "As", "As", "As", "In", "In", "In", "In", "In", "As", "As", "As", "As", "As", "Ga", "Ga", "Ga", "Ga", "Ga", "As", "As", "As", "As", "As", "In", "In", "In", "In", "In", "As", "As", "As", "As", "As", "Ga", "Ga", "Ga", "Ga", "As", "As", "Ga", "As", "As", "As", "As", "V", "V", "V", "V", "V", "V", "V", "V", "V", "V", "B", "B", "B", "B", "B", "B", "B", "B", "B", "B", "B", "B", "B", "B", "B", "B", "B", "B", "B", "B", "V", "V", "V", "V", "V", "V", "V", "V", "V", "V", "B", "B", "B", "B", "B", "B", "B", "B", "B", "B", "B", "B", "B", "B", "B", "B", "B", "B", "B", "B", "V", "V", "V", "V", "V", "V", "V", "V", "V", "V", "V", "V", "V", "V", "V", "V", "V", "V", "V", "V", "B", "B", "B", "B", "B", "B", "B", "B", "B", "B", "B", "B", "B", "B", "B", "B", "B", "B", "B", "B", "V", "V", "V", "V", "V", "V", "V", "V", "V", "V", "B", "B", "B", "B", "B", "B", "B", "B", "B", "B", "B", "B", "B", "B", "B", "B", "B", "B", "B", "B", "V", "V", "V", "V", "V", "V", "V", "V", "V", "V", "B", "B", "B", "B", "B", "B", "B", "B", "B", "B", "B", "B", "B", "B", "B", "B", "B", "B", "B", "B", "V", "V", "V", "V", "V", "V", "V", "V", "V", "V"], "cartesian_positions_angstrom": [[-4.329, 2.61, -15.977], [-3.902, 5.524, -15.977], [-6.816, 5.943, -15.956], [-1.416, 2.195, -15.954], [-3.093, 11.346, -15.961], [-3.5, 8.435, -15.964], [-0.582, 8.015, -15.954], [-0.991, 5.109, -15.956], [1.91, 4.699, -15.943], [2.316, 7.602, -15.936], [-5.577, 4.287, -15.282], [-2.656, 3.851, -15.274], [-1.842, 9.678, -15.269], [-0.171, 0.545, -15.234], [-5.146, 7.181, -15.251], [1.067, 9.264, -15.237], [-2.24, 6.768, -15.257], [0.251, 3.443, -15.227], [-4.742, 10.109, -15.221], [0.656, 6.352, -15.219], [-1.631, 11.138, -14.359], [-2.446, 5.306, -14.345], [-2.046, 8.225, -14.348], [-4.94, 8.636, -14.327], [0.857, 7.815, -14.304], [-5.338, 5.724, -14.293], [-2.898, 2.408, -14.288], [0.453, 4.888, -14.299], [0.044, 1.997, -14.264], [-4.526, 11.573, -14.239], [-4.121, 4.061, -13.625], [-1.632, 0.801, -13.554], [-6.988, 4.533, -13.576], [-3.673, 6.978, -13.554], [-6.586, 7.362, -13.529], [-1.237, 3.613, -13.537], [-3.267, 9.884, -13.543], [-0.424, 9.467, -13.54], [2.106, 6.148, -13.523], [-0.806, 6.55, -13.485], [-5.77, 3.078, -12.06], [-2.633, 5.088, -12.028], [-4.931, 8.647, -11.985], [0.429, 4.695, -12.001], [1.137, 7.986, -11.93], [-2.01, 8.238, -11.952], [-6.401, 6.091, -10.865], [-1.712, 2.112, -10.89], [2.046, 6.136, -10.116], [-2.11, 6.374, -9.779], [-1.965, 10.151, -9.773], [0.05, 2.107, -8.813], [-4.468, 6.248, -8.75], [-3.77, 2.066, -8.751], [-4.193, 10.42, -8.51], [0.056, 6.255, -8.41], [-4.155, 4.148, -7.381], [-4.243, 8.256, -7.257], [0.041, 0.128, -7.301], [-0.037, 4.06, -7.267], [0.089, 8.423, -7.212], [-6.198, 4.155, -5.942], [2.023, 4.145, -5.888], [2.153, 8.323, -5.886], [-2.118, 4.154, -5.932], [-2.086, 8.317, -5.951], [-2.077, 10.385, -4.323], [-6.231, 6.231, -4.323], [2.077, 6.231, -4.323], [-2.077, 2.077, -4.323], [-2.077, 6.231, -4.323], [-4.154, 2.077, -2.726], [-4.154, 6.231, -2.726], [-4.154, 10.385, -2.726], [0.0, 2.077, -2.726], [0.0, 6.231, -2.726], [-4.154, 4.154, -1.363], [-4.154, 8.308, -1.363], [0.0, 0.0, -1.363], [0.0, 4.154, -1.363], [0.0, 8.308, -1.363], [-6.231, 4.154, 0.0], [2.077, 4.154, 0.0], [2.077, 8.308, 0.0], [-2.077, 4.154, 0.0], [-2.077, 8.308, 0.0], [-2.077, 10.385, 1.597], [-6.231, 6.231, 1.597], [2.077, 6.231, 1.597], [-2.077, 2.077, 1.597], [-2.077, 6.231, 1.597], [-4.154, 2.077, 3.195], [-4.154, 6.231, 3.195], [-4.154, 10.385, 3.195], [0.0, 2.077, 3.195], [0.0, 6.231, 3.195], [-4.154, 4.154, 4.557], [-4.154, 8.308, 4.557], [0.0, 0.0, 4.557], [0.0, 4.154, 4.557], [0.0, 8.308, 4.557], [-6.226, 4.18, 5.922], [2.085, 4.028, 5.916], [2.084, 8.406, 5.882], [-2.095, 4.14, 5.924], [-2.092, 8.303, 5.937], [2.078, 6.229, 7.26], [-1.977, 10.414, 7.509], [-2.221, 6.204, 7.535], [-2.158, 2.115, 7.609], [-6.217, 6.156, 7.674], [0.032, 6.233, 8.834], [-4.22, 10.494, 8.909], [-0.037, 2.081, 9.249], [-4.188, 2.265, 9.236], [-4.158, 6.23, 9.366], [-0.113, 8.315, 10.106], [-4.042, 8.511, 10.283], [0.353, 4.306, 10.3], [3.776, 8.219, 10.448], [-2.032, 8.323, 11.631], [1.677, 8.084, 11.745], [-4.042, 5.778, 11.957], [2.232, 4.598, 12.086], [-0.938, 5.149, 12.248], [-3.982, 2.7, 12.283], [-3.025, 11.526, 12.286], [0.923, 6.421, 13.67], [-1.663, 9.782, 13.673], [-2.083, 6.873, 13.704], [-5.412, 4.356, 13.763], [-4.578, 10.166, 13.804], [0.443, 3.595, 13.788], [-0.011, 0.62, 13.82], [1.29, 9.351, 13.793], [-5.01, 7.261, 13.802], [-2.466, 3.976, 13.798], [-0.39, 8.107, 14.455], [-6.655, 6.026, 14.464], [-1.228, 2.313, 14.467], [-3.344, 8.522, 14.47], [-3.722, 5.615, 14.492], [-4.156, 2.711, 14.504], [2.543, 7.681, 14.522], [-0.795, 5.215, 14.538], [-2.899, 11.429, 14.562], [2.084, 4.78, 14.567], [-0.598, 6.671, 15.363], [-3.103, 9.965, 15.39], [-0.209, 9.556, 15.37], [-3.513, 7.071, 15.384], [-6.843, 4.585, 15.408], [2.294, 6.24, 15.411], [-3.945, 4.168, 15.394], [-6.442, 7.471, 15.408], [-1.02, 3.752, 15.408], [-1.439, 0.849, 15.407], [-1.857, 8.318, 16.252], [1.051, 7.902, 16.267], [-5.18, 5.82, 16.276], [-2.263, 5.413, 16.279], [-2.698, 2.502, 16.282], [-4.767, 8.731, 16.29], [0.215, 2.089, 16.282], [-5.604, 2.919, 16.297], [-4.347, 11.64, 16.289], [0.632, 4.996, 16.298], [2.294, 6.241, 17.152], [-1.446, 0.844, 17.146], [-0.199, 9.563, 17.129], [-3.101, 9.975, 17.143], [-1.028, 3.75, 17.147], [-3.937, 4.164, 17.139], [-6.843, 4.579, 17.15], [-0.612, 6.66, 17.13], [-3.517, 7.071, 17.136], [-6.431, 7.483, 17.15], [2.502, 7.695, 18.086], [-1.236, 2.295, 18.086], [-4.144, 2.709, 18.078], [-2.897, 11.43, 18.086], [-0.82, 5.207, 18.082], [-3.728, 5.618, 18.077], [-6.637, 6.032, 18.091], [-0.406, 8.111, 18.074], [-3.309, 8.523, 18.081], [2.087, 4.786, 18.088], [0.84, 6.452, 18.772], [1.254, 9.357, 18.769], [-1.65, 9.77, 18.768], [-4.558, 10.183, 18.774], [-2.483, 3.958, 18.766], [-5.39, 4.371, 18.769], [0.009, 0.632, 18.775], [-2.066, 6.865, 18.77], [-4.974, 7.28, 18.774], [0.424, 3.542, 18.776], [2.501, 7.696, 20.418], [-1.238, 2.296, 20.42], [-4.145, 2.71, 20.416], [-2.898, 11.433, 20.418], [-0.822, 5.204, 20.416], [-3.73, 5.62, 20.417], [-6.638, 6.033, 20.42], [-0.406, 8.11, 20.417], [-3.314, 8.526, 20.417], [2.087, 4.787, 20.419], [0.839, 6.45, 21.101], [1.255, 9.357, 21.099], [-1.652, 9.773, 21.098], [-4.561, 10.188, 21.101], [-2.483, 3.957, 21.098], [-5.391, 4.372, 21.099], [0.009, 0.633, 21.1], [-2.069, 6.865, 21.099], [-4.976, 7.28, 21.101], [0.424, 3.542, 21.101], [1.047, 7.904, 22.04], [-2.692, 2.504, 22.04], [-5.599, 2.918, 22.04], [-4.353, 11.642, 22.041], [-2.276, 5.411, 22.04], [-5.185, 5.826, 22.041], [0.216, 2.088, 22.041], [-1.86, 8.319, 22.04], [-4.768, 8.734, 22.042], [0.632, 4.996, 22.042], [2.294, 6.242, 22.911], [-1.444, 0.841, 22.911], [-0.199, 9.564, 22.91], [-3.107, 9.98, 22.91], [-1.03, 3.75, 22.91], [-3.938, 4.166, 22.908], [-6.846, 4.581, 22.91], [-0.614, 6.657, 22.912], [-3.522, 7.072, 22.912], [-6.431, 7.488, 22.912], [1.048, 7.903, 23.776], [-2.691, 2.503, 23.776], [-5.6, 2.919, 23.776], [-4.353, 11.642, 23.777], [-2.276, 5.41, 23.776], [-5.185, 5.827, 23.776], [0.216, 2.088, 23.778], [-1.861, 8.319, 23.775], [-4.769, 8.735, 23.778], [0.631, 4.996, 23.777], [0.841, 6.45, 24.65], [1.256, 9.358, 24.649], [-1.654, 9.773, 24.648], [-4.56, 10.189, 24.65], [-2.484, 3.957, 24.648], [-5.392, 4.372, 24.648], [0.009, 0.634, 24.651], [-2.068, 6.865, 24.648], [-4.978, 7.281, 24.65], [0.423, 3.542, 24.652], [-0.406, 8.111, 25.516], [-4.145, 2.712, 25.517], [-2.9, 11.436, 25.521], [2.501, 7.698, 25.519], [-3.732, 5.618, 25.514], [-6.639, 6.035, 25.52], [-1.236, 2.294, 25.518], [-3.316, 8.527, 25.519], [2.086, 4.789, 25.517], [-0.822, 5.203, 25.52], [0.841, 6.449, 26.388], [1.257, 9.357, 26.385], [-1.653, 9.774, 26.382], [-4.562, 10.19, 26.388], [-2.483, 3.956, 26.384], [-5.395, 4.374, 26.385], [0.007, 0.635, 26.389], [-2.07, 6.865, 26.383], [-4.98, 7.282, 26.386], [0.425, 3.541, 26.39], [1.049, 7.902, 27.327], [-2.691, 2.503, 27.326], [-5.601, 2.919, 27.323], [-4.355, 11.643, 27.33], [-2.277, 5.411, 27.321], [-5.186, 5.828, 27.325], [0.216, 2.089, 27.333], [-1.86, 8.319, 27.32], [-4.77, 8.735, 27.327], [0.633, 4.995, 27.329], [-0.613, 6.658, 28.002], [-0.197, 9.567, 27.996], [-3.106, 9.981, 27.999], [2.294, 6.244, 28.009], [-3.941, 4.163, 27.995], [-6.846, 4.582, 28.007], [-1.445, 0.84, 28.007], [-3.523, 7.074, 28.0], [-6.431, 7.491, 28.013], [-1.033, 3.747, 28.007]]}}], "notes_on_the_results": {"notes": ["in cells 1 and 2 the two interfaces together are rich in the semiconductor's anions, as the search could choose among a face's endings and add atoms; a real contact with fewer to draw on could have another barrier", "at electron barriers under 0.17 eV the Fermi level is inside r²SCAN's own conduction band, whose electrons may hold the barrier up", "the search could add or remove atoms at the chemical potentials given, as if from a reservoir, and the interface energy includes what that gained; had the two crystals been their only source, with pure elements left over or the alloy's proportions shifted, the same cells would give 3.04 J/m², or less if those elements reacted in turn", "along (001) this ordered alloy is a stack of pure planes, and the search tried only three of each face's four endings, so which parent compound's layer meets the contact, and a surplus of up to a plane, may come from that limit or from only a slight preference", "the calculated gap is 0.2 to 0.4 eV narrower than the measured one"]}, "run_times": ["structure search with the learned potential PET-MAD, 3 runs (236 to 297 atoms): 1,134 to 1,561 s each on 16 vCPUs (AMD EPYC, Intel Xeon).", "r²SCAN relaxation in our DFT code (236 atoms): 201 s on 16 vCPUs (AMD EPYC).", "r²SCAN single point in our DFT code (236 atoms): 829 s on 60 vCPUs (Intel Xeon).", "r²SCAN relaxation in our DFT code (297 atoms): 674 s on 60 vCPUs (AMD EPYC).", "r²SCAN single point in our DFT code (297 atoms): 636 s on 60 vCPUs (AMD EPYC)."]}